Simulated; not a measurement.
{"formula": "C10H8I2N2Pd", "space_group": "C2/c", "property": "effective masses", "method": {"name": "r²SCAN+rVV10 without spin–orbit coupling or phonons, as the bare bands' conductivity masses, averaged over each edge's carriers at 300 K", "program": "The DFT code and BoltzTraP2 26.3.1"}, "notes": ["A carrier's mass is the harmonic mean over directions.", "The distance to the next band is the least at one k-point, among the states within 0.1 eV of the edge.", "Spin–orbit coupling on its heavy atoms can change the masses markedly.", "Values are capped at 50 mₑ. A heavier mass is only rough, and the interpolation's noise can make it far too light.", "Coordinates of k are in the reciprocal axes of the conventional cell."], "caution": "The crystal's structure or ground state is in some doubt; see the notes after the results.", "values": {"electron_mass_mₑ": 3.3, "electron_masses_by_direction_mₑ": {"at 7° from the normal to the bc plane": 1.3, "along b": 9.9, "at 7° from c": 18}, "electron_density_of_states_mass_mₑ": 5.5, "effective_density_of_conduction_states_at_300_K_per_cm3": 3.2e+20, "conduction_bottom_at": "Γ", "distance_to_the_next_conduction_band_eV": 0.02, "hole_mass_mₑ": 4.1, "hole_masses_by_direction_mₑ": {"along c": 1.4, "normal to the bc plane": "over 50", "along b": "over 50"}, "hole_density_of_states_mass_mₑ": 6.8, "effective_density_of_valence_states_at_300_K_per_cm3": 4.5e+20, "valence_top_at": "near k = (0, 0.26, 0)", "distance_to_the_next_valence_band_eV": 0.06}, "structure": {"cell": {"a": 16.967, "b": 9.809, "c": 7.356, "beta": 109.38}, "sites": [["N", "8f", 0.0759, 0.0302, 0.3801], ["H", "8f", 0.0545, 0.3121, 0.8583], ["H", "8f", 0.1782, 0.1388, 0.5467], ["H", "8f", 0.1947, 0.2975, 0.1023], ["H", "8f", 0.2607, 0.0668, 0.1934], ["Pd", "4e", 0, 0.1924, 0.25], ["C", "8f", 0.0414, 0.0941, 0.8226], ["C", "8f", 0.0833, 0.2135, 0.9015], ["C", "8f", 0.153, 0.0371, 0.509], ["C", "8f", 0.1623, 0.2052, 0.0378], ["C", "8f", 0.1984, 0.0781, 0.0901], ["I", "8f", 0.1012, 0.3831, 0.4351]], "relaxed_in": "r²SCAN+rVV10", "starting_structure": "a measured one from the Crystallography Open Database"}, "ground_state": {"method": "r²SCAN+rVV10", "program": "dft", "energy_above_hull_meV_per_atom": 225, "magnetic_order": "none"}, "notes_on_the_results": {"notes": ["The valence band comes within 0.02 eV of its top at Γ too.", "Holes, whose edge lies at a point near k = (0, 0.26, 0): 1.41 mₑ along c, 75 normal to the bc plane and 86 along b, with a harmonic mean of 4.07. Their band comes within 0.02 eV of that edge at Γ, where the gap counts as direct. Their density-of-states mass, with all bands and valleys, is 6.83 mₑ. At the edge's own wavevector, the next band lies 0.21 eV lower. Among the states within 0.1 eV of the edge, that vertical distance falls to about 0.06 eV.", "The remaining notes are on the crystal's structure and ground state.", "In our tests on crystals of molecules, so narrow a gap in r²SCAN+rVV10 was typically 25 to 40% narrower than HSE06's."], "on_the_method": {"known_error": "We have no test on crystals of molecules or on bands as narrow as its electrons' and holes', whose masses depend strongly on the functional, and whose real carriers often hop as small polarons."}}, "run_times": {"this_property": ["r²SCAN+rVV10 single point with band energies, 7 runs (46 atoms, 24 k-points): from 11 s (bands at 40 k-points) to 2.0 min (bands at 320 k-points) on 16 vCPUs, summing to 5.0 min.", "BoltzTraP2, band interpolation and Boltzmann transport (46 atoms, 10 bands, 541 irreducible k-points): 20 s on 4 vCPUs (AMD EPYC).", "Together these used 82 vCPU-minutes."]}}